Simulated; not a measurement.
{"formula": "CeAsO3", "space_group": "P2_1/c", "property": "effective masses", "method": {"name": "r²SCAN+U without spin–orbit coupling or phonons, as the bare bands' conductivity masses, averaged over each edge's carriers at 300 K", "program": "The DFT code and BoltzTraP2 26.3.1"}, "notes": ["A carrier's mass is the harmonic mean over directions.", "The distance to the next band is the least at one k-point, among the states within 0.1 eV of the edge.", "A density-of-states mass is that of one band with both spins which would hold as many carriers.", "The moments are held in their order, which a real crystal may have lost at 300 K. Another order, even of nearly the same energy, can halve or double a heavy mass.", "Values are capped at 50 mₑ. A heavier mass is only rough, and the interpolation's noise can make it far too light.", "These masses can depend strongly on the U, and with the same U two codes differed by a quarter in one of our tests. Real carriers in such a crystal may hop as small polarons, which are left out.", "Coordinates of k are in the reciprocal axes of the conventional cell.", "The remaining notes are on the crystal's structure and ground state.", "In our tests on UO₂, CeO₂ and CeF₃, the gap in r²SCAN+U was about 1 to 3 eV too narrow (against the measured gaps in Chen and Kaltsoyannis, J. Phys. Chem. C 126, 11426, 2022; Lukens et al., Chemical Science, 2023; and Itoh et al., Journal of Luminescence, 2009).", "r²SCAN+U can choose the wrong magnetic order, or give one to a crystal that really has none."], "caution": "Some of these results are doubtful; see the notes after them.", "structure": {"cell": {"a": 9.097, "b": 7.835, "c": 8.286, "beta": 103.49}, "sites": [["Ce", "4e", 0.0123, 0.1881, 0.343], ["Ce", "4e", 0.4033, 0.1638, 0.7761], ["As", "4e", 0.205, 0.5173, 0.5485], ["As", "4e", 0.3122, 0.5896, 0.9379], ["O", "4e", 0.1115, 0.6076, 0.9114], ["O", "4e", 0.1321, 0.1726, 0.1173], ["O", "4e", 0.1557, 0.0322, 0.8321], ["O", "4e", 0.3125, 0.1364, 0.4577], ["O", "4e", 0.3805, 0.6339, 0.148], ["O", "4e", 0.395, 0.0383, 0.0887]], "relaxed_in": "r²SCAN+U (U = 1 eV on Ce)", "starting_structure": "a calculated one from the Materials Project"}, "values": {"electron_mass_mₑ": 50, "electron_masses_by_direction_mₑ": {"along b": 27, "along c": 48, "normal to the bc plane": "over 50"}, "electron_density_of_states_mass_mₑ": 16, "effective_density_of_conduction_states_at_300_K_per_cm3": 1.6e+21, "conduction_bottom_at": "Γ", "distance_to_the_next_conduction_band_of_its_spin_eV": 0.0, "distance_to_the_conduction_bottom_of_the_other_spin_eV": 0.49, "hole_mass_mₑ": "over 50", "hole_masses_by_direction_mₑ": {"along c": "over 50", "along b": "over 50", "normal to the bc plane": "over 50"}, "hole_density_of_states_mass_mₑ": 15, "effective_density_of_valence_states_at_300_K_per_cm3": 1.5e+21, "valence_top_at": "zone-boundary point k = (0.5, 0, 0)", "distance_to_the_next_valence_band_of_its_spin_eV": 0.0, "distance_to_the_valence_top_of_the_other_spin_eV": 1.49}, "ground_state": {"method": "r²SCAN+U", "program": "dft", "energy_above_hull_meV_per_atom": 6, "magnetic_order": "ferromagnetic", "kind_of_order_is_decided_in_this_method": false}, "notes_on_the_results": {"notes": ["The conduction band comes within 0.02 eV of its bottom at the zone-boundary point k = (0.5, 0, 0) too.", "Electrons, whose edge lies at Γ: 27.3 mₑ along b, 47.6 along c and 380 normal to the bc plane, with a harmonic mean of 49.8. Their band comes within 0.02 eV of that edge at the zone-boundary point k = (0.5, 0, 0), where the gap counts as direct. Their density-of-states mass, that of one band with both spins which would hold as many carriers as all their valleys do, is 16.0 mₑ. At the edge's own wavevector, the next band of its spin lies 0.02 eV higher. Among the states within 0.1 eV of the edge, that vertical distance falls to zero. The other spin's edge lies about 0.49 eV higher.", "Holes, whose edge lies at the zone-boundary point k = (0.5, 0, 0): 55 mₑ along c, 71 along b and 780 normal to the bc plane, with a harmonic mean of 89. Their density-of-states mass, that of one band with both spins which would hold as many carriers as all their valleys do, is 15.2 mₑ. At the edge's own wavevector, the next band of its spin lies 0.06 eV lower. Among the states within 0.1 eV of the edge, that vertical distance falls to zero. The other spin's edge lies about 1.49 eV lower.", "HSE06 puts a band edge in another valley, so the masses may differ from these.", "The gap of these bands, 1.83 eV, is well under HSE06's, 3.83, so their edges may be other states than the real ones, or have other shapes.", "The conduction band may be cerium's 4f, which r²SCAN misplaces.", "A check of the slopes at some points suggests that the interpolation makes the electrons about 13% too heavy.", "The remaining notes are on the crystal's structure and ground state.", "Learned potentials relaxed some other structures of this formula and put them higher, and DFT didn't calculate them, so one may still be lower.", "The magnetic order is undecided, since the lowest states are too close to rank with confidence."], "on_the_method": {"known_error": "We have no test on magnets or on bands as narrow as its electrons' and holes', whose masses depend strongly on the functional and the U, and whose real carriers often hop as small polarons."}}, "run_times": {"this_property": ["r²SCAN+U single point with band energies, 7 runs (40 atoms, 72 k-points, spin-polarised): from 3.6 min (bands at 2 k-points) to 11 min (bands at 82 k-points) on 16 vCPUs (AMD EPYC), summing to 49 min.", "BoltzTraP2, band interpolation and Boltzmann transport (40 atoms, 33 bands, 87 irreducible k-points): 8 s on 4 vCPUs (AMD EPYC).", "Together these used 13 vCPU-hours."]}}